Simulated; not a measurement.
{"formula": "LaY2Ni2", "space_group": "C2/c", "property": "Bader charges", "method": {"name": "r²SCAN, with Bader's analysis of the density", "program": "our DFT code", "known_error": "In our tests on over 100 crystals, our DFT code's and VASP's mean charges of an element differed by 0.01 e in the median, and by about 0.3 e at most, in perchlorates, where our DFT code's match a calculation with all the electrons."}, "notes": ["A Bader charge is not an oxidation state: in a salt it's usually smaller, and in an alloy it also counts how the atoms share the space.", "Our own script averages the atoms' charges, and gives any maximum of the density on a bond between two like atoms of a non-metal or metalloid to those atoms.", "Electrons between the atoms, as in an electride, count as an atom's unless the density has a maximum there."], "values": {"mean_charges_e": {"La": 0.71, "Y": 1.34, "Ni": -1.7}, "mean_basin_volumes_Å3": {"La": 27.6, "Y": 20.4, "Ni": 26.0}}, "structure": {"cell": {"a": 11.623, "b": 5.866, "c": 7.18, "beta": 100.35}, "sites": [["La", "4e", 0, 0.0711, 0.25], ["Y", "8f", 0.1646, 0.4038, 0.6537], ["Ni", "8f", 0.1715, 0.1089, 0.0232]], "relaxed_in": "r²SCAN", "starting_structure": "a calculated one from the Alexandria database"}, "ground_state": {"method": "r²SCAN", "program": "our DFT code", "energy_above_hull_meV_per_atom": 62, "magnetic_order": "none"}, "run_times": {"this_property": ["Our DFT code, r²SCAN single point with Bader charges (10 atoms, 392 k-points): 17 s on 16 vCPUs (AMD EPYC)."]}}